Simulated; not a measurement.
{"formula": "YPd2Ge2", "space_group": "I4/mmm", "property": "shifts of the vibrations at Γ with pressure", "method": {"name": "harmonic modes at Γ, from force constants by perturbation theory in r²SCAN, in cells with 2% less and more volume, with the shape and atoms relaxed", "program": "The DFT code, with our own scripts for the modes and their slopes", "known_error": "In our only test on a metal, Sb, the slope was nearly twice the measured one, while in 14 insulators without moments, half of 62 measured slopes, all under 10 cm⁻¹ per GPa, were met within 0.4."}, "notes": ["A Grüneisen parameter is −d ln ν/d ln V, and a slope is that times the frequency over the bulk modulus, both at zero pressure and 0 K.", "In our tests, two codes' Grüneisen parameters differed by up to 0.15 for lines above 170 cm⁻¹, and mostly by up to 0.4 for those from 90 to 150, and none under 90 was compared. For a line near 90 cm⁻¹ that pressure softens fast, they were −5.9 and −4.4.", "In our tests on 20 non-magnetic metals in r²SCAN, 1.5 times the k-points along each axis changed the highest line's Grüneisen parameter by 3% or less in 18, and by 10 and 14% in the other two.", "The k-points can move a metal's low modes far: in our tests a denser mesh raised one by half in one metal, and made a large imaginary one real in another."], "caution": "Some of these results are doubtful; see the notes after them.", "values": {"highest_mode_slope_cm-1_per_GPa": 4.7, "highest_mode_gruneisen_parameter": 2.18, "least_gruneisen_parameter_of_modes_from_50_cm-1": 1.83, "modes": [{"frequency_cm-1": 80, "symmetry": "Eg", "allowed_in": "Raman", "gruneisen_parameter": 3.3, "slope_cm-1_per_GPa": 2.2, "kinetic_energy_and_motion": "Pd 60%, Ge 40%"}, {"frequency_cm-1": 100, "symmetry": "B1g", "allowed_in": "Raman", "gruneisen_parameter": 2.2, "slope_cm-1_per_GPa": 1.8, "kinetic_energy_and_motion": "Pd 100%"}, {"frequency_cm-1": 117, "symmetry": "Eu", "allowed_in": "infrared", "gruneisen_parameter": 2.9, "slope_cm-1_per_GPa": 2.8, "kinetic_energy_and_motion": "Y 76%, Pd 22%"}, {"frequency_cm-1": 127, "symmetry": "A2u", "allowed_in": "infrared", "gruneisen_parameter": 2.6, "slope_cm-1_per_GPa": 2.8, "kinetic_energy_and_motion": "Y 80%"}, {"frequency_cm-1": 186, "symmetry": "A2u", "allowed_in": "infrared", "gruneisen_parameter": 1.83, "slope_cm-1_per_GPa": 2.8, "kinetic_energy_and_motion": "Ge 57%, Pd 43%; stretches Pd–Ge"}, {"frequency_cm-1": 204, "symmetry": "Eu", "allowed_in": "infrared", "gruneisen_parameter": 1.83, "slope_cm-1_per_GPa": 3.1, "kinetic_energy_and_motion": "Ge 66%, Pd 30%; stretches Pd–Ge"}, {"frequency_cm-1": 211, "symmetry": "Eg", "allowed_in": "Raman", "gruneisen_parameter": 1.88, "slope_cm-1_per_GPa": 3.3, "kinetic_energy_and_motion": "Ge 60%, Pd 40%; stretches Pd–Ge"}, {"frequency_cm-1": 264, "symmetry": "A1g", "allowed_in": "Raman", "gruneisen_parameter": 2.18, "slope_cm-1_per_GPa": 4.7, "kinetic_energy_and_motion": "Ge 100%; stretches Ge–Ge and Pd–Ge"}], "bulk_modulus_GPa": 122, "percent_change_of_axes_for_1_percent_of_volume": {"a": 0.41, "c": 0.18}}, "structure": {"cell": {"a": 4.233, "c": 10.152}, "sites": [["Y", "2a", 0, 0, 0], ["Pd", "4d", 0, 0.5, 0.25], ["Ge", "4e", 0, 0, 0.3806]], "relaxed_in": "r²SCAN", "starting_structure": "a calculated one from the Open Quantum Materials Database"}, "ground_state": {"method": "r²SCAN", "program": "dft", "energy_above_hull_meV_per_atom": 0, "magnetic_order": "none"}, "notes_on_the_results": {"notes": ["If it's really a metal, free electrons largely hide the infrared lines.", "A separate calculation of its harmonic spectrum, by frozen waves, found no imaginary mode at its own wavevectors.", "The remaining notes are on the crystal's structure and ground state.", "Learned potentials relaxed some other structures of this formula and put them higher, and DFT didn't calculate them, so one may still be lower."]}, "run_times": {"this_property": ["r²SCAN relaxation in a fixed cell, 5 runs (5 atoms, 972 k-points): from 13 s (1 step) to 24 s (3 steps) on 4 vCPUs (AMD EPYC), summing to 89 s.", "r²SCAN DFPT Γ-point phonons with their ground state, 3 runs (5 atoms, 972 k-points): 1.9 to 2.2 min each on 16 vCPUs (AMD EPYC), summing to 6.2 min.", "Together these used 1.7 vCPU-hours."]}}